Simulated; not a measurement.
{"formula": "WTe2", "space_group": "Pmn2_1", "property": "the optical frequencies, with the atoms that move in each", "method": {"name": "lattice dynamics at Γ, starting from the crystal as relaxed in optB88-vdW", "program": "VASP 6.6.1", "run_in": "optB88-vdW", "as_run": ["VASP calculated the vibrations at Γ from displacements in optB88-vdW, for the relaxed crystal."], "in_general": "The harmonic frequencies at the zone centre of the primitive cell are calculated in the ground state's own method and magnetic order, for a metal or an insulator. They leave out the longitudinal shift, anharmonicity and the rest of the zone, so they can't show that a crystal is stable. Against 15 or more crystals' measurements, r²SCAN's and HSE06's highest frequency was typically 2 or 3% off, more if soft. Our DFT code gives the force constants, or VASP the forces on displaced atoms, from which our own scripts take them. The scripts impose the crystal's symmetry and the acoustic sum rule, and find the modes."}, "notes": ["VASP calculated the vibrations at Γ from displacements in optB88-vdW, for the relaxed crystal."], "caution": "Some of these results are doubtful; see the notes after them.", "structure": {"cell": {"a": 3.539, "b": 6.318, "c": 14.393}, "sites": [["W", "2a", 0, 0.0595, 0], ["W", "2a", 0, 0.5869, 0.4844], ["Te", "2a", 0, 0.1891, 0.3902], ["Te", "2a", 0, 0.3162, 0.8459], ["Te", "2a", 0, 0.6616, 0.0942], ["Te", "2a", 0, 0.8428, 0.6385]], "relaxed_in": "optB88-vdW", "starting_structure": "a calculated one from the Materials Project"}, "values": {"lowest_optical_vibration_at_Γ_in_cm⁻¹": 4, "highest_vibration_at_Γ_without_the_longitudinal_shift_in_cm⁻¹": 227}, "notes_on_the_results": {"notes": ["Optical vibrations at Γ in cm⁻¹, each with the element that has the largest share of its kinetic energy: 4 (57% Te), 21 (57% Te), 27 (55% Te), 77 (83% Te), 84 (63% Te), 85 (85% Te), 85 (63% Te), 107 (100% Te), 107 (99% Te), 110 (93% Te), 111 (82% Te), 112 (92% Te), 114 (81% Te), 120 (94% Te), 126 (80% Te), 126 (93% Te), 127 (91% Te), 129 (78% Te), 130 (88% Te), 146 (50% W), 146 (50% Te), 151 (88% Te), 154 (62% W), 155 (85% Te), 155 (63% W), 164 (62% Te), 166 (64% Te), 200 (81% W), 200 (81% W), 203 (60% W), 205 (60% W), 227 (51% W), 227 (51% Te).", "The lowest frequency is too near zero to tell whether the crystal would distort, since for such a vibration a real one under 20 cm⁻¹ can't be told from an imaginary one.", "Each element's frequency in cm⁻¹, if one of its atoms moved in every primitive cell, all in step, with the other atoms held, as a root mean square over sites and directions: W 150 and Te 127. That leaves out the forces between an atom and its own copies, the nearest 3.5 Å away, so an atom that moved alone could be far faster. The root mean square of all the frequencies at Γ, with the three acoustic ones as zero, is 135 cm⁻¹."], "on_the_method": {"caveats": ["The lowest frequency is too near zero to tell whether the crystal would distort, since for such a vibration a real one under 20 cm⁻¹ can't be told from an imaginary one."]}}, "run_times": {"this_calculation": ["VASP, optB88-vdW forces in one displaced cell for Γ phonons, 24 runs (12 atoms, 294 k-points): 4.9 to 21 min each on 16 vCPUs, summing to 3.7 h."]}}